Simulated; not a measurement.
{"formula": "YF3", "space_group": "Pnma", "property": "phonon-limited carrier mobility", "of": {"carriers": "holes"}, "method": {"name": "An attempt at the iterated Boltzmann equation with all phonons and electron–phonon matrix elements in PBEsol at the structure given, dipoles and quadrupoles included, on bands that our own script fitted to HSE06's, with spin–orbit coupling in the bands but not in the permittivities", "program": "ABINIT 10.8.3, and our DFT code for HSE06's bands"}, "notes": ["The remaining notes are on the crystal's structure and ground state.", "The gap of a halide in r²SCAN is typically 25 to 35% too narrow, by our tests."], "caution": "Some of these results are doubtful; see the notes after them.", "values": {"drift_mobility_300K_cm2_per_V_s": null}, "structure": {"cell": {"a": 6.378, "b": 6.862, "c": 4.375}, "sites": [["Y", "4c", 0.1311, 0.25, 0.0621], ["F", "4c", 0.4775, 0.25, 0.912], ["F", "8d", 0.1653, 0.5632, 0.8798]], "relaxed_in": "r²SCAN", "starting_structure": "a measured one from the Crystallography Open Database"}, "ground_state": {"method": "r²SCAN", "program": "our DFT code", "energy_above_hull_meV_per_atom": 0, "magnetic_order": "none"}, "notes_on_the_results": {"notes": ["No value is given, since our fit of PBEsol's bands to HSE06's misses some of HSE06's levels near the edge by too much.", "The run's numbers follow all the same, and may be far off. Its mobility at 300 K came out at 0.22 cm²/(V s) as a mean over directions, with 0.1 along a, 0.41 along b and 0.15 along c.", "Of the holes, 34% lie in one valley at Γ and 66% in one valley at the zone-boundary point k = (0, 0, 0.5) in the cell's reciprocal vectors (18 meV further from the gap). HSE06 can misplace one valley against another by 0.1 eV, which could change the mobility severalfold. The band nearest the gap holds 70% of the holes, and the next bands hold the rest.", "Averaged over the holes at 300 K, their conductivity mass is 9.82 mₑ as a mean over directions and their density-of-states mass, for all the valleys together, 15.33 mₑ. The mobility and that conductivity mass imply that they lose their momentum every 1.2 fs.", "With PBEsol's gap widened by 2.42 eV, and without spin–orbit coupling, the electronic permittivity is 2.5 and the static one 11.9 as a mean over directions. With so large a part from the lattice, this calculation tends to overstate the static one, sometimes twofold or more. The difference between their inverses, 0.32, and the polar phonons' energy set how strongly those of long wavelength scatter. The highest phonon has 65 meV, though the polar ones that scatter most may lie lower. At shorter wavelengths the scattering keeps more of PBEsol's own screening.", "With a third as many wavevectors for the carriers, the mobility is 5% higher.", "The Fröhlich coupling constant is roughly 14, by the highest phonon alone, so the holes may be trapped as polarons and hop. Their mobility would then be far lower than the one calculated."], "on_the_method": {"known_error": "It leaves out defects, dopants, polarons and two-phonon scattering, and our tests, in which ten mobilities came out 0.7 to 3.2 times those measured, had no run that failed a check, as this one did."}}, "run_times": {"this_property": ["ABINIT, PBEsol search for band valleys with its ground state (16 atoms, bands with spin–orbit coupling): 2.0 h on 32 vCPUs (Intel Xeon).", "ABINIT, PBEsol DFPT electron–phonon coupling with its ground state and iterative Boltzmann mobilities (16 atoms, 36-point q-mesh, k-meshes up to 6×16×10 near the band edge, bands with spin–orbit coupling): 19 h on 60 vCPUs (Intel Xeon)."]}}